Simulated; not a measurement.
{"material": "amorphous SiO₂/largely crystalline HfO₂ with an oxide layer of 50% Nb and 50% Sc", "family": "dipole layers between amorphous silica and largely crystalline hafnia", "design": {"dopant": "Sc", "codopant": "Nb", "share": 50}, "added_cations_1e14_per_cm2": {"Nb": 3.63, "Sc": 3.63}, "method": "Learned potentials made this structure. NEP89 quenched the two films, and PET-MAD relaxed them, and then, with every mass set to 25 u, melted the middle of the stack at 5000 K, held it at 3200 K for 4.5 ps, cooled it to 1400 K in 9 ps and then to 100 K, and relaxed it. r²SCAN at 500 eV (PAW, Γ point, dipole correction) then relaxed it for up to 12 steps, towards 0.12 eV/Å. Atoms tagged 0 stayed where the potentials put them, and those tagged 2 moved as one body. The undoped stacks' and crystalline oxides' values were calculated beforehand in the DFT code, with the same PAW files. A threshold shift is the vacuum step of a blank, which is the same stack with a layer of HfO₂, less this stack's.", "check_against_measurements": "This method missed its check: for six elements, differences between mean shifts were 0.32 V off, where 0.25 was allowed and predicting no change gives 0.44. That supports a large change's direction, and not its size. The other quantities are unchecked. No measured shift was compared for Nb. Measured with Sc alone, in other stacks: −0.05 V for a whole film of its oxide, with fixed charge taken out (Adachi et al., ECS Transactions 11(4), 157, 2007).", "limits": "There is no silicon channel, gate metal or fixed charge, and the layer was put at the interface by hand. The potentials have no explicit long-range electrostatics. PET-MAD's energies favour large dipoles more than r²SCAN's do, so it probably exaggerates differences between layers. The slab's free faces can set its gap. The melt's height is fixed by an assumed volume for each oxide, which the added thickness mostly repeats.", "note": "This is one small glass. Its step scatters from glass to glass by 0.6 to 1.2 V, depending on the layer, so only the mean of many is a prediction. A state's shares are as the DFT code divides it among the atoms, and another division would give other shares.", "zero_of_the_shifts": "The blank only adds HfO₂ to HfO₂, which should shift nothing, yet its vacuum step lies 0.26 ± 0.05 V from that of the stack with no layer, for an unknown cause. So the zero of these shifts is unsure by about that much, and those from the blank were mostly more negative than the measured ones. This layer's mean shift is negative from the blank and positive from the stack with no layer, so the calculation doesn't show which way it moves a threshold.", "threshold_shift_of_all_cells_V": {"mean": -0.1, "standard_error": 0.065, "cells": 128, "mean_from_the_stack_with_no_layer": 0.164}, "r2SCAN": {"vacuum_step_hafnia_less_silica_eV": -1.781, "slab_gap_eV": 3.253, "highest_filled_state_shares": {"O": 0.95, "Si": 0.01, "Hf": 0.01, "Nb": 0.02, "Sc": 0.02}, "lowest_empty_state_shares": {"O": 0.32, "Si": 0.0, "Hf": 0.06, "Nb": 0.61, "Sc": 0.01}, "threshold_shift_V": 0.086, "largest_force_left_eV_per_angstrom": 0.268, "dopants": {"Nb": {"effective_coordination_number": 4.86, "oxygen_bond_angstrom": 1.943, "share_of_its_oxygens_on_Si": 0.1, "share_of_its_oxygens_on_Hf": 0.65}, "Sc": {"effective_coordination_number": 4.98, "oxygen_bond_angstrom": 2.066, "share_of_its_oxygens_on_Si": 0.16, "share_of_its_oxygens_on_Hf": 0.63}}, "Si_O_Si_bridges": 45, "oxygens_on_one_Si": 6, "O_O_bonds": 0}, "structure_from_the_learned_potentials": {"cell_angstrom": [10.5, 10.5, 29.0], "elements": "O O O O O Si Si O O O O O O O Si O O Si O O O Si Si Si Si O O Si O O O Si O Si O O O O O O O Si O O O Si O Si O O Si Si O O Si O Si O O Si Si O O O Si O Si O O Si O Si O O O O Hf Hf O Hf Hf O O O O O O O O Hf O O Hf Hf O Hf O Hf Hf O O O Hf O Hf Hf O Hf O Hf O O O O Hf O Hf Hf O Hf O Hf O Hf O O O O O O O O O O O O O O O Hf Hf Hf O O O O Nb O O Nb Sc O O O Sc O Sc O O O O O O Nb Sc O Nb O", "tags": "000100001100000111100001011101001111100100100110101111101101001110011110211212212211111222212122211111211222112122121222111211122212112221212112111111111111111111111111", "positions_angstrom": [[8.595, 2.858, 5.068], [7.49, 2.323, 7.379], [4.572, 2.184, 7.663], [4.232, 6.842, 11.853], [8.938, 7.068, 8.32], [7.246, 3.088, 5.97], [4.482, 1.883, 6.074], [7.182, 4.684, 6.252], [7.821, 3.085, 11.456], [5.406, 10.431, 8.774], [0.291, 10.341, 7.733], [3.583, 8.041, 5.616], [9.866, 8.601, 6.027], [5.073, 6.066, 6.181], [10.054, 2.414, 5.67], [10.016, 4.597, 11.338], [1.824, 5.861, 11.864], [4.854, 1.473, 9.069], [3.404, 0.861, 9.636], [5.875, 2.416, 5.39], [7.478, 7.368, 6.218], [3.532, 6.531, 6.22], [8.811, 2.454, 8.301], [4.241, 8.447, 11.784], [6.568, 6.095, 6.755], [8.768, 3.8, 9.149], [1.787, 0.589, 14.129], [3.051, 4.129, 14.038], [2.935, 6.519, 7.741], [3.378, 5.034, 9.93], [10.207, 0.818, 5.333], [3.209, 9.513, 6.204], [3.859, 4.437, 12.629], [9.972, 8.784, 11.507], [9.25, 9.256, 16.433], [1.536, 8.308, 14.385], [9.008, 1.155, 9.225], [2.65, 5.409, 5.407], [6.499, 6.269, 8.376], [5.706, 2.342, 10.107], [4.184, 0.282, 5.829], [2.167, 3.931, 5.948], [0.951, 5.735, 9.401], [8.343, 9.506, 7.845], [10.048, 2.59, 7.281], [7.643, 6.852, 9.378], [5.838, 2.105, 12.808], [9.527, 10.202, 8.743], [7.838, 5.735, 10.537], [0.786, 3.398, 5.244], [3.367, 5.501, 11.514], [1.781, 9.628, 13.429], [9.988, 9.39, 10.021], [3.875, 8.747, 10.246], [0.492, 5.843, 10.967], [2.064, 4.099, 7.582], [3.89, 9.868, 9.112], [0.609, 9.561, 12.327], [1.741, 9.798, 5.609], [8.567, 4.28, 10.67], [8.673, 8.107, 7.051], [3.147, 9.31, 7.806], [10.221, 7.209, 11.327], [5.747, 8.967, 12.264], [7.128, 9.3, 11.383], [3.262, 2.797, 5.543], [2.335, 5.307, 8.653], [7.156, 8.241, 10.122], [7.08, 0.403, 11.142], [6.61, 1.964, 11.435], [8.516, 9.026, 12.177], [0.245, 10.005, 6.143], [3.98, 2.673, 23.865], [5.364, 0.903, 18.371], [2.54, 2.663, 20.075], [1.538, 2.672, 23.926], [9.119, 0.882, 19.775], [2.688, 4.422, 23.5], [9.188, 7.921, 21.911], [1.02, 9.528, 18.169], [0.099, 6.171, 22.401], [9.229, 9.676, 23.861], [2.59, 9.576, 19.427], [2.577, 6.307, 19.898], [10.369, 7.832, 18.449], [2.848, 1.469, 17.941], [10.359, 2.671, 20.209], [9.228, 2.676, 23.864], [6.787, 2.674, 23.918], [2.687, 0.921, 23.499], [6.468, 0.924, 22.1], [5.085, 6.161, 20.281], [7.934, 4.423, 23.492], [3.686, 4.434, 19.771], [1.538, 9.67, 23.924], [0.101, 2.673, 22.395], [9.19, 0.93, 21.908], [1.221, 2.739, 18.451], [3.803, 1.018, 19.722], [7.872, 6.242, 20.083], [2.33, 4.426, 18.244], [1.236, 2.534, 16.287], [2.687, 7.92, 23.501], [2.153, 7.314, 17.33], [0.215, 2.614, 14.624], [5.349, 6.174, 22.391], [6.463, 4.424, 22.101], [7.934, 7.922, 23.493], [9.367, 6.352, 16.002], [2.799, 1.09, 15.911], [3.94, 0.924, 21.914], [7.905, 0.8, 18.006], [6.787, 6.174, 23.917], [3.98, 9.676, 23.871], [3.764, 7.919, 19.843], [3.939, 7.928, 21.914], [6.378, 6.154, 18.607], [7.937, 0.924, 23.491], [1.216, 0.922, 22.11], [0.103, 9.671, 22.394], [4.582, 0.5, 15.278], [9.028, 4.368, 19.82], [6.648, 9.413, 16.579], [5.35, 2.673, 22.392], [7.853, 2.559, 19.872], [7.662, 4.476, 18.311], [10.322, 6.13, 20.268], [1.214, 4.424, 22.114], [1.54, 6.171, 23.932], [3.983, 6.174, 23.868], [10.333, 9.587, 20.253], [6.788, 9.674, 23.919], [5.039, 9.696, 20.273], [7.755, 7.862, 18.286], [9.185, 4.429, 21.909], [3.936, 4.427, 21.911], [9.229, 6.173, 23.873], [5.074, 2.672, 20.205], [1.216, 7.918, 22.112], [6.382, 9.62, 18.6], [5.349, 9.674, 22.395], [6.405, 2.725, 18.418], [6.849, 2.791, 16.38], [6.465, 7.924, 22.102], [7.884, 9.615, 20.003], [9.661, 0.997, 15.151], [8.268, 0.339, 16.11], [9.241, 3.771, 14.881], [6.826, 6.158, 16.562], [9.038, 7.881, 19.82], [8.312, 4.612, 16.342], [0.114, 0.843, 18.344], [2.87, 5.571, 14.872], [2.034, 9.86, 16.539], [1.075, 6.007, 18.547], [4.307, 8.051, 15.302], [5.707, 2.11, 14.752], [7.34, 8.018, 14.507], [5.158, 4.43, 18.35], [3.829, 3.023, 14.95], [3.242, 9.276, 12.742], [5.155, 7.908, 18.39], [1.602, 3.588, 13.619], [2.687, 7.341, 15.531], [5.782, 9.382, 14.738], [7.104, 0.492, 14.638], [8.073, 7.642, 16.117], [10.251, 4.338, 18.182]]}, "structure_after_r2SCAN": {"cell_angstrom": [10.5, 10.5, 29.0], "elements": "O O O O O Si Si O O O O O O O Si O O Si O O O Si Si Si Si O O Si O O O Si O Si O O O O O O O Si O O O Si O Si O O Si Si O O Si O Si O O Si Si O O O Si O Si O O Si O Si O O O O Hf Hf O Hf Hf O O O O O O O O Hf O O Hf Hf O Hf O Hf Hf O O O Hf O Hf Hf O Hf O Hf O O O O Hf O Hf Hf O Hf O Hf O Hf O O O O O O O O O O O O O O O Hf Hf Hf O O O O Nb O O Nb Sc O O O Sc O Sc O O O O O O Nb Sc O Nb O", "tags": "000100001100000111100001011101001111100100100110101111101101001110011110211212212211111222212122211111211222112122121222111211122212112221212112111111111111111111111111", "positions_angstrom": [[8.595, 2.858, 5.068], [7.49, 2.323, 7.379], [4.572, 2.184, 7.663], [4.314, 6.615, 11.758], [8.938, 7.068, 8.32], [7.246, 3.088, 5.97], [4.482, 1.883, 6.074], [7.182, 4.684, 6.252], [7.87, 2.977, 11.426], [5.468, 10.387, 8.644], [0.291, 10.341, 7.733], [3.583, 8.041, 5.616], [9.866, 8.601, 6.027], [5.073, 6.066, 6.181], [10.054, 2.414, 5.67], [10.037, 4.5, 11.328], [1.863, 5.658, 11.872], [4.914, 1.409, 9.026], [3.52, 0.758, 9.67], [5.875, 2.416, 5.39], [7.478, 7.368, 6.218], [3.532, 6.531, 6.22], [8.811, 2.454, 8.301], [4.348, 8.212, 11.684], [6.568, 6.095, 6.755], [8.766, 3.804, 9.133], [1.873, -0.011, 14.239], [3.31, 3.7, 13.974], [2.935, 6.519, 7.741], [3.378, 4.916, 9.879], [10.207, 0.818, 5.333], [3.209, 9.513, 6.204], [3.932, 4.186, 12.521], [9.984, 8.662, 11.465], [9.347, 8.622, 16.289], [1.631, 7.741, 14.203], [9.023, 1.159, 9.229], [2.65, 5.409, 5.407], [6.499, 6.269, 8.376], [5.798, 2.236, 10.072], [4.184, 0.282, 5.829], [2.167, 3.931, 5.948], [0.962, 5.714, 9.405], [8.343, 9.506, 7.845], [10.048, 2.59, 7.281], [7.668, 6.787, 9.371], [5.992, 1.817, 12.782], [9.527, 10.202, 8.743], [7.853, 5.674, 10.541], [0.786, 3.398, 5.244], [3.401, 5.293, 11.479], [1.845, 9.116, 13.361], [9.973, 9.362, 10.021], [4.074, 8.615, 10.156], [0.526, 5.734, 10.975], [2.064, 4.099, 7.582], [3.993, 9.791, 9.076], [0.655, 9.352, 12.308], [1.741, 9.798, 5.609], [8.58, 4.218, 10.672], [8.673, 8.107, 7.051], [3.147, 9.31, 7.806], [10.25, 7.098, 11.293], [5.823, 8.737, 12.252], [7.184, 9.172, 11.379], [3.262, 2.797, 5.543], [2.335, 5.307, 8.653], [7.191, 8.166, 10.101], [7.146, 0.249, 11.062], [6.704, 1.813, 11.378], [8.554, 8.884, 12.188], [0.245, 10.005, 6.143], [4.358, 1.735, 23.819], [5.627, -0.01, 18.339], [2.93, 1.741, 20.051], [1.916, 1.734, 23.879], [9.458, -0.038, 19.73], [3.065, 3.484, 23.454], [9.566, 6.984, 21.865], [1.386, 8.61, 18.261], [0.477, 5.233, 22.355], [9.606, 8.739, 23.815], [2.968, 8.641, 19.474], [2.957, 5.377, 19.883], [10.665, 6.969, 18.411], [3.05, 0.409, 17.993], [10.729, 1.793, 20.142], [9.606, 1.738, 23.817], [7.164, 1.736, 23.872], [3.064, -0.016, 23.452], [6.845, -0.014, 22.054], [5.473, 5.226, 20.219], [8.311, 3.486, 23.446], [4.074, 3.512, 19.73], [1.916, 8.732, 23.878], [0.479, 1.736, 22.349], [9.568, -0.008, 21.861], [1.568, 1.834, 18.469], [4.151, 0.068, 19.718], [8.228, 5.337, 19.959], [2.673, 3.508, 18.253], [1.613, 1.704, 16.311], [3.065, 6.983, 23.455], [2.458, 6.562, 17.401], [0.617, 1.858, 14.629], [5.727, 5.236, 22.345], [6.841, 3.486, 22.055], [8.312, 6.985, 23.447], [9.801, 5.807, 15.923], [2.991, 0.14, 15.987], [4.318, -0.014, 21.867], [8.161, -0.126, 18.087], [7.165, 5.236, 23.87], [4.358, 8.738, 23.824], [4.16, 6.964, 19.79], [4.316, 6.99, 21.868], [6.732, 5.22, 18.467], [8.314, -0.014, 23.444], [1.593, -0.015, 22.063], [0.48, 8.734, 22.348], [4.734, -0.119, 15.165], [9.382, 3.479, 19.764], [6.798, 8.668, 16.498], [5.727, 1.736, 22.346], [8.23, 1.671, 19.892], [8.017, 3.518, 18.227], [10.689, 5.204, 20.218], [1.591, 3.486, 22.068], [1.918, 5.233, 23.885], [4.361, 5.236, 23.821], [10.722, 8.683, 20.211], [7.166, 8.737, 23.873], [5.435, 8.747, 20.227], [8.077, 7.039, 18.203], [9.562, 3.492, 21.862], [4.314, 3.49, 21.865], [9.606, 5.235, 23.826], [5.463, 1.742, 20.175], [1.593, 6.98, 22.066], [6.728, 8.723, 18.548], [5.727, 8.737, 22.349], [6.793, 1.759, 18.438], [7.205, 1.574, 16.38], [6.843, 6.987, 22.056], [8.249, 8.673, 20.018], [9.753, 0.431, 15.161], [8.302, -0.218, 15.992], [9.692, 3.099, 14.903], [7.308, 5.312, 16.506], [9.341, 6.995, 19.769], [9.031, 4.029, 16.423], [0.439, -0.075, 18.318], [2.899, 5.094, 14.826], [2.29, 8.86, 16.457], [1.469, 5.139, 18.524], [4.374, 7.464, 15.152], [5.861, 1.509, 14.691], [7.494, 7.263, 14.422], [5.52, 3.479, 18.284], [4.301, 2.775, 14.852], [3.285, 8.96, 12.625], [5.503, 6.967, 18.31], [1.94, 2.918, 13.637], [2.743, 6.854, 15.5], [5.977, 8.659, 14.648], [7.234, -0.233, 14.452], [8.366, 6.988, 15.995], [10.58, 3.518, 18.082]]}, "run_times": ["melt and quench of 2 cells with the learned potential PET-MAD, 64 runs (168 atoms): 2,104 to 5,550 s each on 4 vCPUs (AMD EPYC, Intel Xeon).", "r²SCAN relaxation, 128 runs (168 atoms): 101 to 1,248 s each on 16 vCPUs (AMD EPYC, Intel Xeon).", "HSE06 single point, 4 runs (168 atoms): 422 to 907 s each on 16 vCPUs (AMD EPYC, Intel Xeon)."]}